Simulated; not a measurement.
{"formula": "Li3Rh3GeO8", "space_group": "R-3m", "property": "refractive index and optical absorption", "method": {"name": "r²SCAN by independent particles, moved to HSE06's gap, without excitons, local fields, phonons or spin–orbit coupling", "program": "dft", "known_error": "In our tests on 54 crystals with direct gaps over 1.2 eV, it missed the refractive index measured below the gap by 3% on average, while Abbe numbers were about a quarter too high, and absorption near the edge was often only half the measured."}, "notes": ["If this gap lies between the filled and the empty d levels of Rh, excitations within that shell can absorb light far below it.", "The onsets share the error of HSE06's gap. In our tests on 13 compounds of Ru, Rh or Os without moments, to which it gave under 2.3 eV, HSE06's gap was always wider than the measured one, by 0.35 eV on average.", "Coordinates of k are in the reciprocal axes of the conventional cell.", "The remaining notes are on the crystal's structure and ground state.", "In our tests on compounds of Rh, Ir, Pd, Pt or Au with oxygen or a halogen, the gap in r²SCAN was typically 30 to 50% narrower than HSE06's, which may itself be too wide."], "values": {"refractive_index_at_long_wavelengths": 2.24, "electronic_permittivity": 5.0, "refractive_index_at_589_nm": 2.32, "refractive_index_at_589_nm_by_polarisation": {"across c": 2.43, "along c": 2.1}, "birefringence_at_long_wavelengths": 0.286, "birefringence_at_589_nm": 0.329, "abbe_number": 18, "onset_of_direct_absorption_at_1_per_μm_eV": 3.52, "onset_above_band_gap_eV": 0.26, "onset_of_direct_absorption_at_10_per_μm_eV": 3.71, "direct_absorption_at_589_nm_per_μm": 0, "efficiency_of_an_ideal_solar_cell_0.5_μm_thick_by_direct_absorption_percent": 1.3}, "structure": {"cell": {"a": 5.975, "c": 14.434}, "sites": [["Li", "9d", 0.5, 0, 0.5], ["Rh", "9e", 0.5, 0, 0], ["Ge", "3a", 0, 0, 0], ["O", "6c", 0, 0, 0.2571], ["O", "18h", 0.1546, 0.8454, 0.0718]], "relaxed_in": "r²SCAN", "starting_structure": "a calculated one from the Alexandria database"}, "ground_state": {"method": "r²SCAN", "program": "dft", "energy_above_hull_meV_per_atom": 26, "magnetic_order": "none"}, "notes_on_the_results": {"notes": ["Every transition is moved up by 1.51 eV, which makes the least direct gap 3.26 eV, as in HSE06. That is also its band gap.", "The transition across r²SCAN's least direct gap, at the zone-boundary point k = (0, 0.5, 1), is forbidden or nearly so: its Kane energy 2|p|²/m is under 0.01 eV. The first transition at that point whose mean Kane energy is 1 eV or more lies 2.77 eV higher.", "The polarisations' onsets lie close together: their spread, from where one reaches 1 per μm to where all do, is 0.04 eV.", "Up to 10 eV, the mean ε₂, smoothed by 0.1 eV, has peaks of 4.3 at 4.3 eV and 11 at 7.8 eV."]}, "run_times": {"this_property": ["HSE06 single point (15 atoms, 4×4×4 k-mesh): 8 s on 16 vCPUs (AMD EPYC).", "r²SCAN single point with independent-particle optics (15 atoms, 5×5×5 k-mesh, 113 bands, k·p interpolation between the k-points): 37 s on 4 vCPUs (AMD EPYC).", "r²SCAN single point with independent-particle optics (15 atoms, 5×5×5 k-mesh, 1 k-point for the optics, 36 empty bands): 10 s on 4 vCPUs (AMD EPYC).", "Together these used 5.3 vCPU-minutes."]}}